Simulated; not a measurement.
{"formula": "PbZrO3", "space_group": "Pnma", "property": "point defect", "of": {"defect": "Zr vacancy"}, "method": {"name": "r²SCAN supercell at one k-point, searched from several starting structures in PBEsol, corrected for its size, and set against HSE06's band edges", "program": "VASP 6.6.1, with our DFT code for the band edges and the permittivity, and pydefect 0.10.1 for the correction"}, "notes": ["Charges from +4 to −4 were calculated, in a supercell of 80 atoms whose images lie 11.7 Å apart. There, at one mean-value k-point, away from Γ, VASP relaxed 57 defect structures with PBEsol, and then, with r²SCAN, the best at each charge that the defect held. A relaxation stops, often at its first step in the second functional, once it is predicted to gain under 4 meV more in the first or 8 meV in the second, and that gain is counted. One that runs out of steps may have up to 50 meV left. The size correction (after Kumagai and Oba) uses a static permittivity taken as over 200. In our DFT code's perturbation theory with r²SCAN a polar vibration is imaginary, at 45i cm⁻¹, so the crystal has no static permittivity of its own, and that vibration is taken as real and very soft.", "The band edges are HSE06's, by our DFT code, 3.7 eV apart. Aligned by the mean electrostatic potential, HSE06's valence-band top lies 0.45 eV below r²SCAN's, and its conduction-band bottom 0.14 eV above r²SCAN's, whose gap is 3.11 eV with the supercell's settings. These values leave out spin–orbit coupling, which narrows the ground state's gap by 0.33 eV. Unless it is said below, a deep level stays put while those edges move, so its depth changes by that edge's shift.", "Only the nearest neighbours are listed, so longer bonds may be left out.", "The remaining notes are on the crystal's structure and ground state.", "The gap in r²SCAN is typically 20 to 30% too narrow, by our tests.", "With spin–orbit coupling a gap in r²SCAN is usually too narrow, so it needn't be nearer the real one than the gap without."], "caution": "Some of these results are doubtful; see the notes after them.", "values": {"stable_charges": null, "transition_levels": null, "formation_energy_with_fermi_level_at_valence_band_top_eV": null, "formation_energy_with_fermi_level_in_mid_gap_eV": null}, "structure": {"cell": {"a": 5.853, "b": 8.255, "c": 5.847}, "sites": [["Pb", "4c", 0.0132, 0.25, 0.4924], ["Zr", "4a", 0, 0, 0], ["O", "4c", 0.4916, 0.25, 0.5703], ["O", "8d", 0.2177, 0.5379, 0.7173]], "relaxed_in": "r²SCAN", "starting_structure": "a calculated one from the Materials Project"}, "ground_state": {"method": "r²SCAN", "program": "our DFT code", "energy_above_hull_meV_per_atom": 46, "magnetic_order": "none"}, "notes_on_the_results": {"notes": ["By its imaginary polar vibration the perfect crystal would distort at 0 K, and these numbers are for the undistorted form.", "The defect's levels aren't settled, since at a charge of 0 the whole cell rearranged. Started from the same rearrangement, the perfect supercell falls by 0.74 eV in PBEsol, so at the search's rough settings the crystal itself isn't stable.", "The study goes on without counting those runs of the defect, so none of the numbers below is settled. Started from the distortion around one of the defect's states, the perfect supercell falls by 0.25 eV in PBEsol, and each state's energy may hold a gain of that kind. As the Fermi level rises through the gap, the defect's charge goes from +4 to +3, then 0, then −4. (+4/+3) lies 0.12 eV above the valence-band top and 3.58 eV below the conduction-band bottom. (+3/0) lies 0.34 eV above the valence-band top and 3.36 eV below the conduction-band bottom. It takes more than one electron at once (negative U), and there the charge +2 lies 0.54 eV higher and +1 lies 0.75 eV higher. (0/−4) isn't settled: at a charge of −3, not every starting structure settled in the search for a distortion that traps its hole. Whatever that state's energy, the charges −2 and −4 cross 0.70 eV above the valence-band top and 2.99 eV below the conduction-band bottom. The charge of 0 may not be stable at all, since the state at a charge of −3 may lie lower.", "At a charge of −4, its 6 nearest O (at first 2.11 Å away) move about 0.15 Å outwards. At a charge of 0, one Pb atom nearby moves 1.1 Å towards the site, and then has 5 O at 2.10 to 2.34 Å, while one other Pb atom moves 1.1 Å towards the site. At a charge of +3, with one unpaired electron and 85% of the atoms' spin on three O, one O atom nearby moves 2.0 Å, into the empty site, and then has 2 O at 1.37 Å. At a charge of +4, one O atom nearby moves 2.3 Å, and then has 1 O at 1.44 Å, while one other O atom moves 2.1 Å, and 5 atoms have between them formed 3 O–O bonds of 1.44 to 1.49 Å.", "Formation energy, not settled: 0.04 eV with the Fermi level in mid-gap (3.13 eV at the valence-band top and −7.35 eV at the conduction-band bottom), under the conditions of growth that favour the defect most, with a chemical potential, counted from the element at 0 K, of −9.03 eV for Zr, in equilibrium with O₂ gas at 1000 K and 1 bar and solid ZrO₂ from the Materials Project. Under the conditions that favour it least, it costs 2.79 eV more. Where the energy is below zero, the defect would form until it had moved the Fermi level. These energies put the crystal 46 meV per atom above its competing phases of other formulas, so it is taken as level with them, which narrows the chemical potentials' range or fixes them.", "At a charge of 0 the defect can capture an electron from the conduction-band bottom, which frees 2.60 eV. Its luminescence isn't settled, since its levels aren't, so these numbers are only for information. The atoms then move, by 4.3 amu^½ Å in mass-weighted distance, and give 0.97 eV to phonons, so the emission peaks at 1.62 eV. Of that relaxation, 0.28 eV is the correction for the cell's size, mostly for the ions' polarisation beyond it. The motion and its forces are only those within the cell. By the forces that set off that motion, the phonons' mean energy is 39 meV, and so the Huang–Rhys factor is 25. That makes the band 0.46 eV wide at half its height in the cold, and 0.57 eV at 300 K. The two states' parabolas cross 0.67 eV up, which is the classical barrier to capture without light. Any error in HSE06's gap passes into these energies. This capture is at the level (0/−1), 1.10 eV above the valence-band top and 2.60 eV below the conduction-band bottom. That isn't among the levels above, since the state at a charge of −1 misses being stable by 0.31 eV where it comes nearest. In that state, with one unpaired electron and 69% of the atoms' spin on one Pb and three O, one Pb atom nearby moves 1.1 Å towards the site, and then has 5 O at 2.09 to 2.31 Å, while one other Pb atom moves 0.9 Å towards the site.", "At a charge of +4, +3, +2, +1, 0, −1 and −2 at least one starting structure didn't settle, or rearranged the whole cell, and is left out. At a charge of −2 or above, the vacancy's holes can bond the anions around it in many ways. So further starting structures brought those anions together, or moved one towards the empty site. The most promising new structures, if any, were also relaxed in r²SCAN, and count where it finds them clearly lower. A still lower one isn't ruled out. That near the valence-band top, and at so high a charge, (+4/+3) may not lie in the gap at all, given the error of the correction for the cell's size. Not every starting structure settled in the search for a distortion that traps a hole at a charge of −4, so a lower state at a charge of −3 may have been missed.", "These further numbers aren't settled. Another state at a charge of 0 isn't counted, since the whole cell rearranged. If it is counted, then by r²SCAN's own states, at +4, +3, +2, +1, 0, −1, −2 and −4, (+3/0) lies 0.30 eV above the valence-band top, and (0/−4) lies 0.82 eV above the valence-band top. A rearranged cell's energy may include the 0.74 eV that the perfect supercell gains too. At a charge of −3 the search for a trapped hole found one that is bound by 0.62 eV, but without the hole that structure relaxes in PBEsol to 0.38 eV below the counted one at −4. The distortion that traps the hole costs 0.92 eV, so that its light would peak at 2.15 eV. With a calculated band mass of 0.87 free-electron masses, a hydrogen-like model would bind the hole at a charge of −3 by under 0.01 eV.", "The remaining notes are on the crystal's structure and ground state.", "Another structure of this formula, a measured one (COD 2003071) in space group Pbam, lies 12 meV per atom below the crystal."], "on_the_method": {"known_error": "This sort of defect wasn't checked systematically, but donors' levels deeper than 0.1 eV were 0.4 eV from measured ones on average, and anion vacancies' 0.6 eV; formation energies were 0.5 eV off for Schottky and Frenkel pairs, nearly all in halides, and a like calculation of neutral oxygen vacancies was 0.8 eV off."}}, "run_times": {"this_property": ["Our DFT code, r²SCAN single point (20 atoms, 36 k-points): 8 s on 4 vCPUs (AMD EPYC).", "Our DFT code, HSE06 single point with band energies (20 atoms, 24 k-points, bands at 2 k-points): 72 s on 16 vCPUs (AMD EPYC).", "Our DFT code, r²SCAN single point with band energies (20 atoms, 64 k-points, bands at 4 k-points): 19 s on 4 vCPUs (AMD EPYC).", "Our DFT code, r²SCAN DFPT Γ-point phonons, permittivity and Born charges with their ground state (20 atoms, 36 k-points, further k-points of its own for the field's response): 58 s on 16 vCPUs (AMD EPYC).", "pydefect, finite-size charge corrections, 65 runs: 2 to 4 s each on 4 vCPUs, summing to 2.5 min.", "Its runs, timed or not, include those on the perfect crystal, and any on an element, but not those behind its hull of competing phases."]}}